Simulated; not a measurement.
{"formula": "Bi2O2S", "space_group": "P-3m1", "property": "dielectric response", "method": {"name": "r²SCAN perturbation theory, at 0 K", "program": "dft", "known_error": "In our tests of r²SCAN on salts of Pb or Bi, without spin–orbit coupling, the static permittivity was typically 17% from the measured one and up to 68% (12 crystals), and no electronic permittivity under 10 was compared with a measurement."}, "notes": ["The indices and the reflectance, at normal incidence, hold well below the gap and above the vibrations, and the polarisability is by Clausius and Mossotti's relation. A single permittivity is a mean over directions, and the single index and the reflectance follow from the mean electronic permittivity. The principal indices are listed lowest first, and the birefringence is their spread.", "Tensors have x along a and y in the plane of a and b, and a Born tensor is that of the atom at its site's listed position, with a row for each direction of the field.", "The listed frequencies are harmonic, at Γ and transverse, with each degenerate set given once. Stability away from Γ wasn't calculated.", "The remaining notes are on the crystal's structure and ground state.", "Without spin–orbit coupling, the gap in r²SCAN of a compound of Pb, Bi or Po can be far wider than the real one, as it is in PbTe and Bi₂Te₃.", "With spin–orbit coupling a gap in r²SCAN is usually too narrow, so it needn't be nearer the real one than the gap without."], "caution": "The crystal's structure or ground state is in some doubt; see the notes after the results.", "values": {"static_permittivity": 107, "electronic_permittivity": 9.5, "ionic_permittivity": 97.1, "refractive_index": 3.08, "principal_refractive_indices": [3.076, 3.076, 3.094], "birefringence": 0.017, "reflectance_below_the_gap": 0.26, "electronic_polarisability_Å3_per_formula_unit": 16.3, "static_permittivity_tensor": [[66.9, 0, 0], [0, 66.9, 0], [0, 0, 186]], "electronic_permittivity_tensor": [[9.46, 0, 0], [0, 9.46, 0], [0, 0, 9.57]], "born_charges_e": [{"site": "Bi", "mean": 5.46, "tensor": [[5.15, 0, 0], [0, 5.15, 0], [0, 0, 6.08]]}, {"site": "O", "mean": -3.77, "tensor": [[-3.51, 0, 0], [0, -3.51, 0], [0, 0, -4.3]]}, {"site": "S", "mean": -3.38, "tensor": [[-3.28, 0, 0], [0, -3.28, 0], [0, 0, -3.58]]}], "infrared_active_frequencies_cm-1": [82, 121, 269, 374], "permittivity_that_each_adds": [57.7, 34.9, 3.44, 1.1], "other_optical_frequencies_cm-1": [65, 158, 320, 388], "highest_polar_longitudinal_frequency_cm-1": 491}, "structure": {"cell": {"a": 3.964, "c": 6.794}, "sites": [["Bi", "2d", "1/3", "2/3", 0.2788], ["O", "2d", "1/3", "2/3", 0.6205], ["S", "1a", 0, 0, 0]], "relaxed_in": "r²SCAN", "starting_structure": "a calculated one from the Open Quantum Materials Database"}, "ground_state": {"method": "r²SCAN", "program": "dft", "energy_above_hull_meV_per_atom": 40, "magnetic_order": "none"}, "notes_on_the_results": {"notes": ["Of the 97.1 that the ions add to the mean permittivity, 57.7 comes from the vibration at 82 cm⁻¹ (kinetic energy 61% S, 26% O and 13% Bi) and 34.9 from that at 121 cm⁻¹ (69% S, 19% O and 12% Bi). The polar vibrations' mean frequency, weighted by what each adds and taken over inverse squares, is 94 cm⁻¹.", "The lowest optical vibration's kinetic energy is 100% Bi, and the highest one's 100% O.", "The structure's symmetry forbids piezoelectricity.", "The remaining notes are on the crystal's structure and ground state.", "The crystal lies 40 meV per atom above another structure of this formula, one from the Materials Project in space group Pnnm."]}, "run_times": {"this_property": ["r²SCAN DFPT Γ-point phonons, permittivity and Born charges with their ground state (5 atoms, 196 k-points, further k-points of its own for the field's response): 17 s on 16 vCPUs (AMD EPYC).", "r²SCAN DFPT Γ-point phonons with their ground state (5 atoms, 847 k-points): 25 s on 16 vCPUs (AMD EPYC).", "Together these used 11 vCPU-minutes."]}}